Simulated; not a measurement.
{"formula": "Ca2ScAu4Ga3", "space_group": "P-4m2", "property": "electric field gradients and quadrupole couplings", "method": {"name": "r²SCAN", "program": "dft", "known_error": "These runs use's own PAW data, which differ from the ground state's."}, "notes": ["The gradients are for atoms at rest. Vzz is the tensor's principal value of largest size. A coupling is the size of eQVzz/h, for the isotope's tabulated quadrupole moment Q (Stone, IAEA, INDC(NDS)-0833, 2021). A site's number counts its element's sites in the structure's order.", "Spin–orbit coupling is left out, which can move the gradients at and beside Au. In our tests it moved some heavy elements' by next to nothing, and Bi's in Bi₂Se₃ by over half."], "caution": "Some of these results are doubtful; see the notes after them.", "values": {"sites": {"Ca": {"Vzz_1e21_V_per_m2": 0.85, "asymmetry": 0.87, "isotope": "43Ca", "quadrupole_coupling_size_MHz": 0.837, "highest_NQR_line_MHz": 0.165}, "Sc": {"Vzz_1e21_V_per_m2": 1.89, "asymmetry": 0.0, "isotope": "45Sc", "quadrupole_coupling_size_MHz": 10.1, "highest_NQR_line_MHz": 2.15}, "Au1": {"Vzz_1e21_V_per_m2": 3.79, "asymmetry": 0.0, "Vzz_axis": "along c", "isotope": "197Au", "quadrupole_coupling_size_MHz": 50.1, "highest_NQR_line_MHz": 25.0}, "Au2": {"Vzz_1e21_V_per_m2": 7.02, "asymmetry": 0.0, "Vzz_axis": "along c", "isotope": "197Au", "quadrupole_coupling_size_MHz": 92.8, "highest_NQR_line_MHz": 46.4}, "Au3": {"Vzz_1e21_V_per_m2": 26.3, "asymmetry": 0.08, "Vzz_axis": "at right angles to c", "isotope": "197Au", "quadrupole_coupling_size_MHz": 348, "highest_NQR_line_MHz": 174}, "Ga1": {"Vzz_1e21_V_per_m2": 3.98, "asymmetry": 0.0, "isotope": "69Ga", "quadrupole_coupling_size_MHz": 16.5, "highest_NQR_line_MHz": 8.23}, "Ga2": {"Vzz_1e21_V_per_m2": -1.72, "asymmetry": 0.66, "isotope": "69Ga", "quadrupole_coupling_size_MHz": 7.13, "highest_NQR_line_MHz": 3.81}}}, "structure": {"cell": {"a": 4.345, "c": 11.13}, "sites": [["Ca", "2g", 0, 0.5, 0.2689], ["Sc", "1a", 0, 0, 0], ["Au", "1c", 0.5, 0.5, 0.5], ["Au", "1d", 0, 0, 0.5], ["Au", "2g", 0, 0.5, 0.8513], ["Ga", "1b", 0.5, 0.5, 0], ["Ga", "2g", 0, 0.5, 0.6274]], "relaxed_in": "r²SCAN", "starting_structure": "a calculated one from the Alexandria database"}, "ground_state": {"method": "r²SCAN", "program": "dft", "energy_above_hull_meV_per_atom": 99, "magnetic_order": "none"}, "notes_on_the_results": {"notes": ["At Au1, a coarser mesh of k-points changes the gradient by 11%.", "By Löwdin's projections in the DFT code, Au1's d orbitals hold 9.61 electrons, and dxy + dx²−y² − (dxz + dyz)/2 − dz² is +0.01, with z along the axis of Vzz; Au2's d orbitals hold 9.62 electrons, and dxy + dx²−y² − (dxz + dyz)/2 − dz² is +0.01, with z along the axis of Vzz; Au3's d orbitals hold 9.56 electrons, and dxy + dx²−y² − (dxz + dyz)/2 − dz² is 0.00, with z along the axis of Vzz. These counts move charge from anions to cations, so they compare only between sites with like neighbours, and to about 0.03 electron. A positive imbalance makes Vzz more positive, but uneven p orbitals, which aren't counted, often outweigh it.", "The gradient at Au1, Au2 and Au3 is less sure than the known error says. Those of linear gold(I) were 11 to 38% too small, and those of square-planar gold(III) up to 1.9 mm/s off, most of all where the measured one is near zero.", "At Ca, Sc, Ga1 and Ga2, a coarser mesh of k-points may change the gradient by up to a quarter, or by 0.04 × 10²¹ V/m² where it is small.", "Where the asymmetry is near 1, Vzz's sign and axis say little."]}, "run_times": {"this_property": ["r²SCAN single point with electric field gradients (10 atoms, 1,960 k-points): 3.5 min on 4 vCPUs (Intel Xeon).", "r²SCAN single point with electric field gradients on a coarser k-mesh as a check (10 atoms, 968 k-points): 64 s on 4 vCPUs (Intel Xeon).", "r²SCAN single point (10 atoms, 384 k-points): 69 s on 4 vCPUs (Intel Xeon).", "Together these used 23 vCPU-minutes."]}}